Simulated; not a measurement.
{"formula": "Pt2Te", "space_group": "C2/m", "property": "orbital make-up of the electronic states", "method": {"name": "r²SCAN, with Löwdin's projections of the states", "program": "our DFT code", "known_error": "In our tests on 61 crystals, our DFT code and VASP agreed within 0.05 eV on a centre and 1 point on a share nine times in ten, but another choice of orbitals often changes a share by 10 to 60% of itself, and typically moves a centre by 0.1 eV, or by 0.3 for an early metal's d and 0.7 for a metal's p."}, "notes": ["Our DFT code projects the states on free atoms' orbitals, made orthogonal by Löwdin's method, and our own script averages over energy, so counts and shares are approximate.", "A shell's centre is the mean energy of the middle 80% of its filled states, over all its element's atoms, and its marks are the means around their 10% and 90% points. Its count includes its share of the bonds, so a formally empty shell has one too.", "Energies are from the Fermi level, and states are counted down to −12 eV, or −17 for Te 5s and Te 5p. A shell may have gaps between its marks, so its centre is a mean and needn't be a level. Weight in a distant band can pull a mark far out, and the centre too.", "Densities of states are of both spins, and are converged to about 5%, except beside narrow peaks and in dips. Those at the Fermi level are averaged over about 0.1 eV, so beside a steep edge they take in its tail.", "The rest of the states lies in shells that aren't named, such as most elements' outer s, or in no orbital, as between the atoms. Most metals' empty p shells aren't projected on, so their neighbours' counts and shares take in part of that weight.", "These states are calculated without spin–orbit coupling, which would split Pt 5d and Te 5p."], "structure": {"cell": {"a": 11.647, "b": 3.826, "c": 5.274, "beta": 99.16}, "sites": [["Pt", "4i", 0.0176, 0, 0.2576], ["Pt", "4i", 0.3181, 0, 0.672], ["Te", "4i", 0.3636, 0, 0.1945]], "relaxed_in": "r²SCAN", "starting_structure": "a calculated one from the Alexandria database"}, "values": {"filled_shells": {"Pt 5d": {"electrons_per_atom": 9.0, "centre_eV": -3.2, "lower_mark_eV": -5.5, "upper_mark_eV": -1.3}, "Te 5s": {"electrons_per_atom": 1.8, "centre_eV": -12.33, "lower_mark_eV": -13.5, "upper_mark_eV": -5.2}, "Te 5p": {"electrons_per_atom": 3.9, "centre_eV": -4.69, "lower_mark_eV": -7.1, "upper_mark_eV": -1.1}}, "states_at_the_fermi_level_per_eV_per_atom": 0.43, "mean_states_per_eV_per_atom_in_ranges_from_the_fermi_level": {"−1.5 to 0 eV": 0.75, "−0.3 to 0 eV": 0.46, "0 to 0.3 eV": 0.39, "0 to 1.5 eV": 0.37}, "shares_at_the_fermi_level_percent": {"Pt 5d": 50, "Te 5p": 28, "Te 5s": 5, "the rest": 17}, "states_at_the_fermi_level_per_eV_per_atom_of_its_element": {"Pt 5d": 0.32, "Te 5s": 0.06, "Te 5p": 0.37}}, "ground_state": {"method": "r²SCAN", "program": "our DFT code", "energy_above_hull_meV_per_atom": 75, "magnetic_order": "none"}, "notes_on_the_results": {"notes": ["Within 1.5 eV of the Fermi level the density of states, per eV and atom and averaged over about 0.1 eV, is highest (1.60) at −1.40 eV. Within 1.5 eV of the Fermi level it is lowest (0.32) at +0.40 eV."]}, "run_times": {"this_property": ["Our DFT code, r²SCAN single point with density of states (6 atoms, 700 k-points, 4,212-point k-mesh for the density of states): 38 s on 16 vCPUs (AMD EPYC)."]}}